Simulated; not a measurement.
{"material": "amorphous Sn₀.₇Hf₀.₃O₂ on GaN", "family": "amorphous insulators on GaN and silicon carbide", "design": {"channel": "GaN", "host": "Sn", "guest": "Hf", "share": 0.3, "nitrogen": 0}, "what": "one periodic stack of amorphous Sn₀.₇Hf₀.₃O₂ and GaN(0001), with two interfaces", "formula": "Ga120Hf11Sn26H18N120O83", "method": "Quenched from the melt with the learned potential PET-MAD, and partly relaxed in r²SCAN with the channel's inner planes held. The barriers use this stack's line-up, HSE06 edges for the channel, and dielectric-dependent PBE0 edges for the vibrating glass. The channel is two mirrored halves, whose backs are capped with hydrogen and face each other across a gap.", "check_against_measurements": {"summary": "Barriers for holes were compared with 18 photoemission values from three groups, mostly of simple oxides on GaN. A change of insulator within one group's values was 0.63 eV off, against 1.03 eV for predicting no change, but among the metal oxides alone it was hardly better than predicting no change. Barriers for electrons failed the same check (1.6 eV off, no better than no change), and oxynitrides, the interface's own dipole and the other properties are unchecked.", "properties": {"barrier for holes": {"bar": "missed, with an error in a change of 0.63 eV, where 0.5 was allowed and predicting no change gives 1.03", "least_change_taken_as_resolved": "0.65 eV"}}, "failed": {"barrier for electrons": "an error in a change of 1.63 eV, against a bar of 0.50 and 1.60 for predicting no change"}}, "known_limit": "Against 12 measured cases on GaN and SiC, ten of this method's conduction edges were within about 0.8 eV, as often high as low. MgO's was about 3 eV too low, and that of an oxide of Al and Ti 1.5 eV too high. So a change in the barrier for electrons between insulators was no better than predicting none.", "caveats": ["By our own rule, a cell is partly crystallised if its cations' strongest Bragg peak is over half a perfect crystal's. Glassy ones have 0.15 to 0.4 of it, and some lie between.", "The hybrid's gaps of these glasses can miss those of real films by about 2 eV either way. Silica's is 9.9 eV against a measured 8.9 (Afanas'ev and Stesmans, 2000), and MgO's barriers on GaN are 2.3 eV for holes and 0.1 for electrons, against a measured 1.2 and 2.8 (Supardan and colleagues, 2019)."], "quench_ps": 13.8, "partly_crystallised": false, "strongest_bragg_peak_of_the_cations": 0.358, "barriers_ev": {"electrons": 0.07, "holes": 0.695}, "r2scan_gap_at_one_k_point_ev": 2.376, "largest_force_left_ev_angstrom": 0.575, "structure_from_learned_potential": {"lattice_angstrom": [[9.567, 5.524, 0.0], [-9.567, 5.524, 0.0], [0.0, 0.0, 45.478]], "sites_fractional": [["Ga", 0.0095, 0.5073, 0.619], ["Ga", 0.173, 0.8333, 0.6162], ["Ga", 0.0037, 0.0011, 0.616], ["Ga", 0.1763, 0.3374, 0.6161], ["Ga", 0.3423, 0.6684, 0.6165], ["Ga", 0.3383, 0.1672, 0.6148], ["Ga", 0.5053, 0.5025, 0.6124], ["Ga", 0.6746, 0.8378, 0.6183], ["Ga", 0.5114, 0.0088, 0.6164], ["Ga", 0.6717, 0.3399, 0.6187], ["Ga", 0.841, 0.6733, 0.6156], ["Ga", 0.8382, 0.1712, 0.6179], ["N", 0.1758, 0.6696, 0.6025], ["N", 0.3387, 0.9997, 0.6023], ["N", 0.1705, 0.1674, 0.6022], ["N", 0.3386, 0.5033, 0.601], ["N", 0.5076, 0.8381, 0.6037], ["N", 0.5055, 0.3333, 0.6021], ["N", 0.6741, 0.6726, 0.6019], ["N", 0.8393, 0.0053, 0.6026], ["N", 0.6759, 0.1772, 0.6026], ["N", 0.8394, 0.5039, 0.6038], ["N", 0.0082, 0.8368, 0.6024], ["N", 0.0072, 0.3383, 0.6044], ["Ga", 0.1675, 0.6666, 0.56], ["Ga", 0.3339, 0.9993, 0.5597], ["Ga", 0.1668, 0.1667, 0.5596], ["Ga", 0.3331, 0.5004, 0.5589], ["Ga", 0.5012, 0.8339, 0.5604], ["Ga", 0.5013, 0.3327, 0.5593], ["Ga", 0.6684, 0.6688, 0.5594], ["Ga", 0.8338, 0.0008, 0.5601], ["Ga", 0.6682, 0.1686, 0.5601], ["Ga", 0.834, 0.4998, 0.5606], ["Ga", 0.0013, 0.8339, 0.5596], ["Ga", 0.0005, 0.334, 0.5608], ["N", 0.0, 0.5, 0.5458], ["N", 0.1667, 0.8333, 0.5458], ["N", 0.0, 0.0, 0.5458], ["N", 0.1667, 0.3333, 0.5458], ["N", 0.3333, 0.6667, 0.5458], ["N", 0.3333, 0.1667, 0.5458], ["N", 0.5, 0.5, 0.5458], ["N", 0.6667, 0.8333, 0.5458], ["N", 0.5, 0.0, 0.5458], ["N", 0.6667, 0.3333, 0.5458], ["N", 0.8333, 0.6667, 0.5458], ["N", 0.8333, 0.1667, 0.5458], ["Ga", 0.0, 0.5, 0.5027], ["Ga", 0.1667, 0.8333, 0.5027], ["Ga", 0.0, 0.0, 0.5027], ["Ga", 0.1667, 0.3333, 0.5027], ["Ga", 0.3333, 0.6667, 0.5027], ["Ga", 0.3333, 0.1667, 0.5027], ["Ga", 0.5, 0.5, 0.5027], ["Ga", 0.6667, 0.8333, 0.5027], ["Ga", 0.5, 0.0, 0.5027], ["Ga", 0.6667, 0.3333, 0.5027], ["Ga", 0.8333, 0.6667, 0.5027], ["Ga", 0.8333, 0.1667, 0.5027], ["N", 0.1667, 0.6667, 0.4887], ["N", 0.3333, 1.0, 0.4887], ["N", 0.1667, 0.1667, 0.4887], ["N", 0.3333, 0.5, 0.4887], ["N", 0.5, 0.8333, 0.4887], ["N", 0.5, 0.3333, 0.4887], ["N", 0.6667, 0.6667, 0.4887], ["N", 0.8333, 1.0, 0.4887], ["N", 0.6667, 0.1667, 0.4887], ["N", 0.8333, 0.5, 0.4887], ["N", 0.0, 0.8333, 0.4887], ["N", 1.0, 0.3333, 0.4887], ["Ga", 0.1667, 0.6667, 0.4456], ["Ga", 0.3333, 1.0, 0.4456], ["Ga", 0.1667, 0.1667, 0.4456], ["Ga", 0.3333, 0.5, 0.4456], ["Ga", 0.5, 0.8333, 0.4456], ["Ga", 0.5, 0.3333, 0.4456], ["Ga", 0.6667, 0.6667, 0.4456], ["Ga", 0.8333, 1.0, 0.4456], ["Ga", 0.6667, 0.1667, 0.4456], ["Ga", 0.8333, 0.5, 0.4456], ["Ga", 0.0, 0.8333, 0.4456], ["Ga", 1.0, 0.3333, 0.4456], ["N", 0.0, 0.5, 0.4315], ["N", 0.1667, 0.8333, 0.4315], ["N", 0.0, 0.0, 0.4315], ["N", 0.1667, 0.3333, 0.4315], ["N", 0.3333, 0.6667, 0.4315], ["N", 0.3333, 0.1667, 0.4315], ["N", 0.5, 0.5, 0.4315], ["N", 0.6667, 0.8333, 0.4315], ["N", 0.5, 0.0, 0.4315], ["N", 0.6667, 0.3333, 0.4315], ["N", 0.8333, 0.6667, 0.4315], ["N", 0.8333, 0.1667, 0.4315], ["Ga", 0.0, 0.5, 0.3885], ["Ga", 0.1667, 0.8333, 0.3885], ["Ga", 0.0, 0.0, 0.3885], ["Ga", 0.1667, 0.3333, 0.3885], ["Ga", 0.3333, 0.6667, 0.3885], ["Ga", 0.3333, 0.1667, 0.3885], ["Ga", 0.5, 0.5, 0.3885], ["Ga", 0.6667, 0.8333, 0.3885], ["Ga", 0.5, 0.0, 0.3885], ["Ga", 0.6667, 0.3333, 0.3885], ["Ga", 0.8333, 0.6667, 0.3885], ["Ga", 0.8333, 0.1667, 0.3885], ["N", 0.1667, 0.6667, 0.3744], ["N", 0.3333, 1.0, 0.3744], ["N", 0.1667, 0.1667, 0.3744], ["N", 0.3333, 0.5, 0.3744], ["N", 0.5, 0.8333, 0.3744], ["N", 0.5, 0.3333, 0.3744], ["N", 0.6667, 0.6667, 0.3744], ["N", 0.8333, 1.0, 0.3744], ["N", 0.6667, 0.1667, 0.3744], ["N", 0.8333, 0.5, 0.3744], ["N", 0.0, 0.8333, 0.3744], ["N", 1.0, 0.3333, 0.3744], ["H", 0.3333, 1.0, 0.352], ["H", 0.1667, 0.1667, 0.352], ["H", 0.3333, 0.5, 0.352], ["H", 0.5, 0.8333, 0.352], ["H", 0.6667, 0.6667, 0.352], ["H", 0.6667, 0.1667, 0.352], ["H", 0.8333, 0.5, 0.352], ["H", 0.0, 0.8333, 0.352], ["H", 1.0, 0.3333, 0.352], ["Ga", 0.996, 0.4993, 0.0018], ["Ga", 0.1667, 0.8357, 0.9983], ["Ga", 0.9976, 0.0009, 0.9998], ["Ga", 0.1646, 0.3323, 0.0019], ["Ga", 0.3336, 0.6715, 0.998], ["Ga", 0.3306, 0.1665, 0.0003], ["Ga", 0.5006, 0.5008, 0.0067], ["Ga", 0.6661, 0.836, 0.0006], ["Ga", 0.5003, 0.005, 0.0013], ["Ga", 0.6683, 0.335, 1.0], ["Ga", 0.8338, 0.6669, 0.0011], ["Ga", 0.833, 0.166, 0.0001], ["N", 0.1658, 0.6685, 0.0132], ["N", 0.3316, 0.0014, 0.0142], ["N", 0.1653, 0.1659, 0.0147], ["N", 0.3335, 0.5035, 0.0136], ["N", 0.498, 0.836, 0.0146], ["N", 0.497, 0.3321, 0.0147], ["N", 0.6668, 0.6676, 0.0148], ["N", 0.8332, 0.9993, 0.0149], ["N", 0.6671, 0.1689, 0.0146], ["N", 0.8315, 0.5014, 0.0157], ["N", 0.0005, 0.8352, 0.014], ["N", 0.0004, 0.3347, 0.0154], ["Ga", 0.1668, 0.6674, 0.0563], ["Ga", 0.3328, 0.9995, 0.0569], ["Ga", 0.1662, 0.1658, 0.0572], ["Ga", 0.332, 0.501, 0.0575], ["Ga", 0.4996, 0.8336, 0.0569], ["Ga", 0.4998, 0.3315, 0.0577], ["Ga", 0.6685, 0.6684, 0.0579], ["Ga", 0.8339, 0.0003, 0.0571], ["Ga", 0.6672, 0.1669, 0.0571], ["Ga", 0.8331, 0.5, 0.0576], ["Ga", 0.0009, 0.834, 0.0567], ["Ga", 0.9994, 0.3331, 0.0575], ["N", 0.0, 0.5, 0.0712], ["N", 0.1667, 0.8333, 0.0712], ["N", 0.0, 0.0, 0.0712], ["N", 0.1667, 0.3333, 0.0712], ["N", 0.3333, 0.6667, 0.0712], ["N", 0.3333, 0.1667, 0.0712], ["N", 0.5, 0.5, 0.0712], ["N", 0.6667, 0.8333, 0.0712], ["N", 0.5, 0.0, 0.0712], ["N", 0.6667, 0.3333, 0.0712], ["N", 0.8333, 0.6667, 0.0712], ["N", 0.8333, 0.1667, 0.0712], ["Ga", 0.0, 0.5, 0.1142], ["Ga", 0.1667, 0.8333, 0.1142], ["Ga", 0.0, 0.0, 0.1142], ["Ga", 0.1667, 0.3333, 0.1142], ["Ga", 0.3333, 0.6667, 0.1142], ["Ga", 0.3333, 0.1667, 0.1142], ["Ga", 0.5, 0.5, 0.1142], ["Ga", 0.6667, 0.8333, 0.1142], ["Ga", 0.5, 0.0, 0.1142], ["Ga", 0.6667, 0.3333, 0.1142], ["Ga", 0.8333, 0.6667, 0.1142], ["Ga", 0.8333, 0.1667, 0.1142], ["N", 0.1667, 0.6667, 0.1283], ["N", 0.3333, 1.0, 0.1283], ["N", 0.1667, 0.1667, 0.1283], ["N", 0.3333, 0.5, 0.1283], ["N", 0.5, 0.8333, 0.1283], ["N", 0.5, 0.3333, 0.1283], ["N", 0.6667, 0.6667, 0.1283], ["N", 0.8333, 1.0, 0.1283], ["N", 0.6667, 0.1667, 0.1283], ["N", 0.8333, 0.5, 0.1283], ["N", 0.0, 0.8333, 0.1283], ["N", 1.0, 0.3333, 0.1283], ["Ga", 0.1667, 0.6667, 0.1713], ["Ga", 0.3333, 1.0, 0.1713], ["Ga", 0.1667, 0.1667, 0.1713], ["Ga", 0.3333, 0.5, 0.1713], ["Ga", 0.5, 0.8333, 0.1713], ["Ga", 0.5, 0.3333, 0.1713], ["Ga", 0.6667, 0.6667, 0.1713], ["Ga", 0.8333, 1.0, 0.1713], ["Ga", 0.6667, 0.1667, 0.1713], ["Ga", 0.8333, 0.5, 0.1713], ["Ga", 0.0, 0.8333, 0.1713], ["Ga", 1.0, 0.3333, 0.1713], ["N", 0.0, 0.5, 0.1854], ["N", 0.1667, 0.8333, 0.1854], ["N", 0.0, 0.0, 0.1854], ["N", 0.1667, 0.3333, 0.1854], ["N", 0.3333, 0.6667, 0.1854], ["N", 0.3333, 0.1667, 0.1854], ["N", 0.5, 0.5, 0.1854], ["N", 0.6667, 0.8333, 0.1854], ["N", 0.5, 0.0, 0.1854], ["N", 0.6667, 0.3333, 0.1854], ["N", 0.8333, 0.6667, 0.1854], ["N", 0.8333, 0.1667, 0.1854], ["Ga", 0.0, 0.5, 0.2284], ["Ga", 0.1667, 0.8333, 0.2284], ["Ga", 0.0, 0.0, 0.2284], ["Ga", 0.1667, 0.3333, 0.2284], ["Ga", 0.3333, 0.6667, 0.2284], ["Ga", 0.3333, 0.1667, 0.2284], ["Ga", 0.5, 0.5, 0.2284], ["Ga", 0.6667, 0.8333, 0.2284], ["Ga", 0.5, 0.0, 0.2284], ["Ga", 0.6667, 0.3333, 0.2284], ["Ga", 0.8333, 0.6667, 0.2284], ["Ga", 0.8333, 0.1667, 0.2284], ["N", 0.1667, 0.6667, 0.2425], ["N", 0.3333, 1.0, 0.2425], ["N", 0.1667, 0.1667, 0.2425], ["N", 0.3333, 0.5, 0.2425], ["N", 0.5, 0.8333, 0.2425], ["N", 0.5, 0.3333, 0.2425], ["N", 0.6667, 0.6667, 0.2425], ["N", 0.8333, 1.0, 0.2425], ["N", 0.6667, 0.1667, 0.2425], ["N", 0.8333, 0.5, 0.2425], ["N", 0.0, 0.8333, 0.2425], ["N", 1.0, 0.3333, 0.2425], ["H", 0.3333, 1.0, 0.2649], ["H", 0.1667, 0.1667, 0.2649], ["H", 0.3333, 0.5, 0.2649], ["H", 0.5, 0.8333, 0.2649], ["H", 0.6667, 0.6667, 0.2649], ["H", 0.6667, 0.1667, 0.2649], ["H", 0.8333, 0.5, 0.2649], ["H", 0.0, 0.8333, 0.2649], ["H", 1.0, 0.3333, 0.2649], ["O", 0.837, 0.3681, 0.8467], ["Sn", 0.3521, 0.0281, 0.9322], ["O", 0.9008, 0.8945, 0.7119], ["O", 0.8277, 0.608, 0.708], ["O", 0.5446, 0.5626, 0.7066], ["O", 0.5378, 0.0341, 0.7658], ["O", 0.1036, 0.7532, 0.8697], ["O", 0.6524, 0.8232, 0.9615], ["O", 0.2762, 0.876, 0.793], ["O", 0.5049, 0.1089, 0.7086], ["O", 0.409, 0.5426, 0.7618], ["O", 0.0393, 0.3121, 0.8602], ["Sn", 0.8011, 0.9173, 0.8297], ["Sn", 0.0376, 0.8947, 0.8655], ["O", 0.8932, 0.7805, 0.8301], ["O", 0.4853, 0.1682, 0.9039], ["O", 0.5497, 0.4112, 0.8521], ["O", 0.6375, 0.7615, 0.8503], ["Hf", 0.6029, 0.2641, 0.7702], ["Sn", 0.3751, 0.3454, 0.7498], ["O", 0.9139, 0.3618, 0.7026], ["Sn", 0.8943, 0.4987, 0.7311], ["O", 0.5259, 0.0532, 0.6554], ["Sn", 0.1495, 0.7778, 0.7587], ["O", 0.491, 0.0066, 0.9602], ["O", 0.3254, 0.3084, 0.7061], ["Sn", 0.9167, 0.3972, 0.8058], ["Sn", 0.0333, 0.3063, 0.7271], ["Hf", 0.8284, 0.0017, 0.6842], ["O", 0.679, 0.3664, 0.6612], ["Sn", 0.3525, 0.0014, 0.6793], ["O", 0.6144, 0.6049, 0.8042], ["Hf", 0.221, 0.412, 0.8852], ["O", 0.7678, 0.4449, 0.7944], ["O", 0.3528, 0.837, 0.701], ["O", 0.7925, 0.7792, 0.7687], ["O", 0.2477, 0.2185, 0.7985], ["O", 0.9637, 0.4693, 0.9622], ["O", 0.11, 0.9407, 0.7652], ["Sn", 0.6714, 0.5379, 0.6795], ["O", 0.8429, 0.6677, 0.9609], ["O", 0.9894, 0.0454, 0.8544], ["O", 0.903, 0.8379, 0.8982], ["O", 0.5732, 0.426, 0.7616], ["Hf", 0.704, 0.2196, 0.6875], ["O", 0.8455, 0.3298, 0.911], ["O", 0.598, 0.8913, 0.9028], ["O", 0.0269, 0.544, 0.658], ["O", 0.2667, 0.6907, 0.7561], ["O", 0.7529, 0.2124, 0.7927], ["Sn", 0.9463, 0.9712, 0.7564], ["Hf", 0.8469, 0.239, 0.8719], ["O", 0.8435, 0.16, 0.9611], ["Sn", 0.8075, 0.4796, 0.9358], ["O", 0.0032, 0.4367, 0.7581], ["O", 0.0075, 0.9957, 0.6571], ["Hf", 0.2293, 0.524, 0.7802], ["Sn", 0.2891, 0.0654, 0.7971], ["O", 0.9503, 0.0379, 0.7997], ["O", 0.1791, 0.8278, 0.6582], ["O", 0.0716, 0.3519, 0.8039], ["Sn", 0.9933, 0.8045, 0.6883], ["Sn", 0.5207, 0.9419, 0.7284], ["O", 0.7073, 0.3201, 0.7304], ["Sn", 0.9862, 0.8263, 0.9356], ["O", 0.842, 0.6919, 0.6565], ["Sn", 0.166, 0.1695, 0.9349], ["O", 0.0817, 0.699, 0.714], ["Hf", 0.8082, 0.6414, 0.797], ["Hf", 0.5941, 0.0355, 0.8096], ["O", 0.6535, 0.3517, 0.9615], ["Sn", 0.5829, 0.7171, 0.7712], ["Sn", 0.5115, 0.8492, 0.9414], ["O", 0.3287, 0.1463, 0.6554], ["O", 0.3225, 0.1642, 0.9593], ["O", 0.3434, 0.6435, 0.6573], ["O", 0.6814, 0.5006, 0.9087], ["O", 0.0499, 0.2233, 0.9101], ["O", 0.9055, 0.1166, 0.7454], ["O", 0.9454, 0.65, 0.7639], ["O", 0.2256, 0.336, 0.6548], ["O", 0.1415, 0.4935, 0.9153], ["O", 0.1708, 0.8591, 0.9576], ["Sn", 0.1934, 0.6505, 0.6829], ["O", 0.339, 0.6888, 0.9581], ["O", 0.8174, 0.1616, 0.6581], ["Sn", 0.3681, 0.494, 0.6827], ["O", 0.366, 0.6042, 0.8147], ["O", 0.514, 0.5038, 0.6523], ["O", 0.1722, 0.008, 0.9112], ["O", 0.3221, 0.3249, 0.9086], ["O", 0.7414, 0.0637, 0.8447], ["O", 0.1778, 0.9887, 0.7005], ["Sn", 0.9883, 0.3228, 0.9399], ["Sn", 0.1799, 0.159, 0.6791], ["O", 0.2749, 0.3498, 0.8476], ["O", 0.7022, 0.8568, 0.6577], ["O", 0.7021, 0.0505, 0.7062], ["O", 0.0119, 0.9992, 0.9589], ["O", 0.6469, 0.8853, 0.7979], ["O", 0.0251, 0.1793, 0.6947], ["O", 0.985, 0.6475, 0.9194], ["O", 0.3858, 0.1684, 0.7585], ["O", 0.2002, 0.9592, 0.8366], ["O", 0.2093, 0.4993, 0.7054], ["Hf", 0.4887, 0.7791, 0.87], ["O", 0.4412, 0.8883, 0.84], ["Sn", 0.4702, 0.5229, 0.837], ["Sn", 0.5087, 0.3507, 0.8933], ["Sn", 0.0999, 0.2105, 0.825], ["O", 0.5801, 0.8061, 0.7345], ["O", 0.3471, 0.8585, 0.913], ["O", 0.4935, 0.1503, 0.8101], ["O", 0.2604, 0.6531, 0.8683], ["Hf", 0.1687, 0.6816, 0.9052], ["O", 0.0948, 0.6022, 0.8094], ["Hf", 0.2259, 0.7707, 0.8345], ["O", 0.4298, 0.5711, 0.8792], ["O", 0.1561, 0.3181, 0.9618], ["O", 0.1876, 0.3389, 0.7547]]}, "structure_after_r2scan": {"lattice_angstrom": [[9.567, 5.524, 0.0], [-9.567, 5.524, 0.0], [0.0, 0.0, 45.478]], "sites_fractional": [["Ga", 0.0025, 0.5038, 0.6186], ["Ga", 0.1657, 0.83, 0.6153], ["Ga", 0.996, 0.9961, 0.6155], ["Ga", 0.1682, 0.3333, 0.6147], ["Ga", 0.3351, 0.6656, 0.6165], ["Ga", 0.331, 0.1641, 0.6144], ["Ga", 0.4985, 0.5008, 0.6123], ["Ga", 0.6684, 0.8343, 0.619], ["Ga", 0.5041, 0.0057, 0.6163], ["Ga", 0.6647, 0.3366, 0.6181], ["Ga", 0.8333, 0.6684, 0.6153], ["Ga", 0.8302, 0.1673, 0.6182], ["N", 0.1696, 0.6664, 0.6023], ["N", 0.3324, 0.9973, 0.6019], ["N", 0.1631, 0.163, 0.6016], ["N", 0.3323, 0.5012, 0.6008], ["N", 0.5018, 0.8354, 0.604], ["N", 0.4988, 0.3317, 0.6022], ["N", 0.6677, 0.6697, 0.6018], ["N", 0.8324, 0.002, 0.6029], ["N", 0.6687, 0.1738, 0.6026], ["N", 0.8328, 0.5, 0.6035], ["N", 0.0006, 0.8322, 0.602], ["N", 0.9992, 0.3342, 0.6041], ["Ga", 0.167, 0.6662, 0.5598], ["Ga", 0.3333, 0.9991, 0.5595], ["Ga", 0.1658, 0.166, 0.5593], ["Ga", 0.3326, 0.5005, 0.5588], ["Ga", 0.5006, 0.8336, 0.5606], ["Ga", 0.5007, 0.3326, 0.5594], ["Ga", 0.6677, 0.6686, 0.5594], ["Ga", 0.8327, 0.0005, 0.5603], ["Ga", 0.6674, 0.1682, 0.5601], ["Ga", 0.8333, 0.4995, 0.5604], ["Ga", 0.0002, 0.8333, 0.5594], ["Ga", 0.999, 0.3333, 0.5607], ["N", 0.0, 0.5, 0.5458], ["N", 0.1667, 0.8333, 0.5458], ["N", 0.0, 0.0, 0.5458], ["N", 0.1667, 0.3333, 0.5458], ["N", 0.3333, 0.6667, 0.5458], ["N", 0.3333, 0.1667, 0.5458], ["N", 0.5, 0.5, 0.5458], ["N", 0.6667, 0.8333, 0.5458], ["N", 0.5, 0.0, 0.5458], ["N", 0.6667, 0.3333, 0.5458], ["N", 0.8333, 0.6667, 0.5458], ["N", 0.8333, 0.1667, 0.5458], ["Ga", 0.0, 0.5, 0.5027], ["Ga", 0.1667, 0.8333, 0.5027], ["Ga", 0.0, 0.0, 0.5027], ["Ga", 0.1667, 0.3333, 0.5027], ["Ga", 0.3333, 0.6667, 0.5027], ["Ga", 0.3333, 0.1667, 0.5027], ["Ga", 0.5, 0.5, 0.5027], ["Ga", 0.6667, 0.8333, 0.5027], ["Ga", 0.5, 0.0, 0.5027], ["Ga", 0.6667, 0.3333, 0.5027], ["Ga", 0.8333, 0.6667, 0.5027], ["Ga", 0.8333, 0.1667, 0.5027], ["N", 0.1667, 0.6667, 0.4887], ["N", 0.3333, 1.0, 0.4887], ["N", 0.1667, 0.1667, 0.4887], ["N", 0.3333, 0.5, 0.4887], ["N", 0.5, 0.8333, 0.4887], ["N", 0.5, 0.3333, 0.4887], ["N", 0.6667, 0.6667, 0.4887], ["N", 0.8333, 1.0, 0.4887], ["N", 0.6667, 0.1667, 0.4887], ["N", 0.8333, 0.5, 0.4887], ["N", 0.0, 0.8333, 0.4887], ["N", 1.0, 0.3333, 0.4887], ["Ga", 0.1667, 0.6667, 0.4456], ["Ga", 0.3333, 1.0, 0.4456], ["Ga", 0.1667, 0.1667, 0.4456], ["Ga", 0.3333, 0.5, 0.4456], ["Ga", 0.5, 0.8333, 0.4456], ["Ga", 0.5, 0.3333, 0.4456], ["Ga", 0.6667, 0.6667, 0.4456], ["Ga", 0.8333, 1.0, 0.4456], ["Ga", 0.6667, 0.1667, 0.4456], ["Ga", 0.8333, 0.5, 0.4456], ["Ga", 0.0, 0.8333, 0.4456], ["Ga", 1.0, 0.3333, 0.4456], ["N", 0.0, 0.5, 0.4315], ["N", 0.1667, 0.8333, 0.4315], ["N", 0.0, 0.0, 0.4315], ["N", 0.1667, 0.3333, 0.4315], ["N", 0.3333, 0.6667, 0.4315], ["N", 0.3333, 0.1667, 0.4315], ["N", 0.5, 0.5, 0.4315], ["N", 0.6667, 0.8333, 0.4315], ["N", 0.5, 0.0, 0.4315], ["N", 0.6667, 0.3333, 0.4315], ["N", 0.8333, 0.6667, 0.4315], ["N", 0.8333, 0.1667, 0.4315], ["Ga", 0.0, 0.5, 0.3885], ["Ga", 0.1667, 0.8333, 0.3885], ["Ga", 0.0, 0.0, 0.3885], ["Ga", 0.1667, 0.3333, 0.3885], ["Ga", 0.3333, 0.6667, 0.3885], ["Ga", 0.3333, 0.1667, 0.3885], ["Ga", 0.5, 0.5, 0.3885], ["Ga", 0.6667, 0.8333, 0.3885], ["Ga", 0.5, 0.0, 0.3885], ["Ga", 0.6667, 0.3333, 0.3885], ["Ga", 0.8333, 0.6667, 0.3885], ["Ga", 0.8333, 0.1667, 0.3885], ["N", 0.1667, 0.6667, 0.3744], ["N", 0.3333, 1.0, 0.3744], ["N", 0.1667, 0.1667, 0.3744], ["N", 0.3333, 0.5, 0.3744], ["N", 0.5, 0.8333, 0.3744], ["N", 0.5, 0.3333, 0.3744], ["N", 0.6667, 0.6667, 0.3744], ["N", 0.8333, 1.0, 0.3744], ["N", 0.6667, 0.1667, 0.3744], ["N", 0.8333, 0.5, 0.3744], ["N", 0.0, 0.8333, 0.3744], ["N", 1.0, 0.3333, 0.3744], ["H", 0.3333, 1.0, 0.352], ["H", 0.1667, 0.1667, 0.352], ["H", 0.3333, 0.5, 0.352], ["H", 0.5, 0.8333, 0.352], ["H", 0.6667, 0.6667, 0.352], ["H", 0.6667, 0.1667, 0.352], ["H", 0.8333, 0.5, 0.352], ["H", 0.0, 0.8333, 0.352], ["H", 1.0, 0.3333, 0.352], ["Ga", 0.998, 0.498, 0.0016], ["Ga", 0.1667, 0.833, 0.9985], ["Ga", 0.9977, 0.9972, 0.9997], ["Ga", 0.1657, 0.33, 0.0018], ["Ga", 0.3364, 0.6683, 0.9984], ["Ga", 0.3318, 0.1638, 1.0], ["Ga", 0.501, 0.4989, 0.0066], ["Ga", 0.67, 0.8342, 0.0013], ["Ga", 0.5003, 0.0016, 0.0011], ["Ga", 0.6691, 0.3332, 0.0003], ["Ga", 0.8351, 0.665, 0.0003], ["Ga", 0.8341, 0.1641, 0.0004], ["N", 0.1685, 0.6669, 0.013], ["N", 0.3324, 0.9989, 0.0141], ["N", 0.166, 0.1631, 0.0143], ["N", 0.3336, 0.5, 0.014], ["N", 0.5011, 0.8344, 0.0145], ["N", 0.4976, 0.33, 0.0145], ["N", 0.6684, 0.6649, 0.0147], ["N", 0.8357, 0.9988, 0.0152], ["N", 0.6671, 0.1659, 0.0144], ["N", 0.8334, 0.5003, 0.0154], ["N", 0.0008, 0.8324, 0.0139], ["N", 0.0017, 0.3333, 0.0152], ["Ga", 0.1671, 0.6673, 0.0563], ["Ga", 0.3329, 0.9993, 0.0569], ["Ga", 0.1662, 0.1655, 0.057], ["Ga", 0.332, 0.5005, 0.0576], ["Ga", 0.4999, 0.8337, 0.057], ["Ga", 0.4996, 0.3312, 0.0577], ["Ga", 0.6687, 0.668, 0.0579], ["Ga", 0.8343, 0.0004, 0.0573], ["Ga", 0.6669, 0.1663, 0.057], ["Ga", 0.8334, 0.5002, 0.0575], ["Ga", 0.0007, 0.8336, 0.0566], ["Ga", 0.9996, 0.3331, 0.0574], ["N", 0.0, 0.5, 0.0712], ["N", 0.1667, 0.8333, 0.0712], ["N", 0.0, 0.0, 0.0712], ["N", 0.1667, 0.3333, 0.0712], ["N", 0.3333, 0.6667, 0.0712], ["N", 0.3333, 0.1667, 0.0712], ["N", 0.5, 0.5, 0.0712], ["N", 0.6667, 0.8333, 0.0712], ["N", 0.5, 0.0, 0.0712], ["N", 0.6667, 0.3333, 0.0712], ["N", 0.8333, 0.6667, 0.0712], ["N", 0.8333, 0.1667, 0.0712], ["Ga", 0.0, 0.5, 0.1142], ["Ga", 0.1667, 0.8333, 0.1142], ["Ga", 0.0, 0.0, 0.1142], ["Ga", 0.1667, 0.3333, 0.1142], ["Ga", 0.3333, 0.6667, 0.1142], ["Ga", 0.3333, 0.1667, 0.1142], ["Ga", 0.5, 0.5, 0.1142], ["Ga", 0.6667, 0.8333, 0.1142], ["Ga", 0.5, 0.0, 0.1142], ["Ga", 0.6667, 0.3333, 0.1142], ["Ga", 0.8333, 0.6667, 0.1142], ["Ga", 0.8333, 0.1667, 0.1142], ["N", 0.1667, 0.6667, 0.1283], ["N", 0.3333, 1.0, 0.1283], ["N", 0.1667, 0.1667, 0.1283], ["N", 0.3333, 0.5, 0.1283], ["N", 0.5, 0.8333, 0.1283], ["N", 0.5, 0.3333, 0.1283], ["N", 0.6667, 0.6667, 0.1283], ["N", 0.8333, 1.0, 0.1283], ["N", 0.6667, 0.1667, 0.1283], ["N", 0.8333, 0.5, 0.1283], ["N", 0.0, 0.8333, 0.1283], ["N", 1.0, 0.3333, 0.1283], ["Ga", 0.1667, 0.6667, 0.1713], ["Ga", 0.3333, 1.0, 0.1713], ["Ga", 0.1667, 0.1667, 0.1713], ["Ga", 0.3333, 0.5, 0.1713], ["Ga", 0.5, 0.8333, 0.1713], ["Ga", 0.5, 0.3333, 0.1713], ["Ga", 0.6667, 0.6667, 0.1713], ["Ga", 0.8333, 1.0, 0.1713], ["Ga", 0.6667, 0.1667, 0.1713], ["Ga", 0.8333, 0.5, 0.1713], ["Ga", 0.0, 0.8333, 0.1713], ["Ga", 1.0, 0.3333, 0.1713], ["N", 0.0, 0.5, 0.1854], ["N", 0.1667, 0.8333, 0.1854], ["N", 0.0, 0.0, 0.1854], ["N", 0.1667, 0.3333, 0.1854], ["N", 0.3333, 0.6667, 0.1854], ["N", 0.3333, 0.1667, 0.1854], ["N", 0.5, 0.5, 0.1854], ["N", 0.6667, 0.8333, 0.1854], ["N", 0.5, 0.0, 0.1854], ["N", 0.6667, 0.3333, 0.1854], ["N", 0.8333, 0.6667, 0.1854], ["N", 0.8333, 0.1667, 0.1854], ["Ga", 0.0, 0.5, 0.2284], ["Ga", 0.1667, 0.8333, 0.2284], ["Ga", 0.0, 0.0, 0.2284], ["Ga", 0.1667, 0.3333, 0.2284], ["Ga", 0.3333, 0.6667, 0.2284], ["Ga", 0.3333, 0.1667, 0.2284], ["Ga", 0.5, 0.5, 0.2284], ["Ga", 0.6667, 0.8333, 0.2284], ["Ga", 0.5, 0.0, 0.2284], ["Ga", 0.6667, 0.3333, 0.2284], ["Ga", 0.8333, 0.6667, 0.2284], ["Ga", 0.8333, 0.1667, 0.2284], ["N", 0.1667, 0.6667, 0.2425], ["N", 0.3333, 1.0, 0.2425], ["N", 0.1667, 0.1667, 0.2425], ["N", 0.3333, 0.5, 0.2425], ["N", 0.5, 0.8333, 0.2425], ["N", 0.5, 0.3333, 0.2425], ["N", 0.6667, 0.6667, 0.2425], ["N", 0.8333, 1.0, 0.2425], ["N", 0.6667, 0.1667, 0.2425], ["N", 0.8333, 0.5, 0.2425], ["N", 0.0, 0.8333, 0.2425], ["N", 1.0, 0.3333, 0.2425], ["H", 0.3333, 1.0, 0.2649], ["H", 0.1667, 0.1667, 0.2649], ["H", 0.3333, 0.5, 0.2649], ["H", 0.5, 0.8333, 0.2649], ["H", 0.6667, 0.6667, 0.2649], ["H", 0.6667, 0.1667, 0.2649], ["H", 0.8333, 0.5, 0.2649], ["H", 0.0, 0.8333, 0.2649], ["H", 1.0, 0.3333, 0.2649], ["O", 0.8383, 0.3648, 0.8506], ["Sn", 0.3382, 0.0012, 0.9325], ["O", 0.8776, 0.882, 0.7113], ["O", 0.7965, 0.5963, 0.708], ["O", 0.5075, 0.5296, 0.7089], ["O", 0.5297, 0.0481, 0.7665], ["O", 0.0712, 0.7172, 0.861], ["O", 0.6739, 0.8294, 0.9619], ["O", 0.2684, 0.8777, 0.7861], ["O", 0.4743, 0.1028, 0.7086], ["O", 0.378, 0.5298, 0.7638], ["O", 0.0297, 0.2845, 0.8606], ["Sn", 0.7791, 0.9134, 0.8286], ["Sn", 0.9997, 0.8542, 0.8574], ["O", 0.8435, 0.7607, 0.8251], ["O", 0.473, 0.1387, 0.9036], ["O", 0.53, 0.4, 0.8549], ["O", 0.6106, 0.7657, 0.8523], ["Hf", 0.5907, 0.2701, 0.7719], ["Sn", 0.38, 0.3692, 0.7448], ["O", 0.8828, 0.3449, 0.7009], ["Sn", 0.8687, 0.4858, 0.7284], ["O", 0.5069, 0.0501, 0.6551], ["Sn", 0.1068, 0.7614, 0.7585], ["O", 0.4811, 0.9864, 0.9598], ["O", 0.2991, 0.2965, 0.7043], ["Sn", 0.8978, 0.4013, 0.8086], ["Sn", 0.0081, 0.2927, 0.7252], ["Hf", 0.8046, 0.9956, 0.6861], ["O", 0.6574, 0.3577, 0.6606], ["Sn", 0.3293, 0.9923, 0.6783], ["O", 0.5652, 0.6013, 0.807], ["Hf", 0.2171, 0.397, 0.8857], ["O", 0.7425, 0.4394, 0.7996], ["O", 0.3308, 0.831, 0.7001], ["O", 0.7416, 0.7764, 0.7682], ["O", 0.2269, 0.2065, 0.8028], ["O", 0.9691, 0.4705, 0.9617], ["O", 0.08, 0.9324, 0.7643], ["Sn", 0.6485, 0.5273, 0.6793], ["O", 0.8443, 0.664, 0.9599], ["O", 0.9701, 0.0232, 0.8513], ["O", 0.8993, 0.8232, 0.895], ["O", 0.5797, 0.4504, 0.7632], ["Hf", 0.674, 0.2051, 0.6866], ["O", 0.8408, 0.3212, 0.9124], ["O", 0.5973, 0.9126, 0.9042], ["O", 0.0126, 0.5371, 0.6575], ["O", 0.2139, 0.668, 0.7497], ["O", 0.74, 0.2185, 0.7943], ["Sn", 0.9088, 0.9552, 0.7561], ["Hf", 0.8408, 0.225, 0.8742], ["O", 0.8451, 0.1583, 0.9614], ["Sn", 0.8075, 0.4751, 0.9359], ["O", 0.9738, 0.4195, 0.7555], ["O", 0.9911, 0.9805, 0.6566], ["Hf", 0.1902, 0.5121, 0.775], ["Sn", 0.2679, 0.0599, 0.7941], ["O", 0.9212, 0.0428, 0.7975], ["O", 0.1622, 0.8215, 0.6569], ["O", 0.0547, 0.3584, 0.8051], ["Sn", 0.9727, 0.8008, 0.6865], ["Sn", 0.4884, 0.9409, 0.7299], ["O", 0.6791, 0.3117, 0.7306], ["Sn", 0.9851, 0.8216, 0.9333], ["O", 0.8237, 0.6796, 0.656], ["Sn", 0.1632, 0.1587, 0.9356], ["O", 0.051, 0.6918, 0.7117], ["Hf", 0.7401, 0.6125, 0.7892], ["Hf", 0.5794, 0.0462, 0.8115], ["O", 0.6553, 0.3454, 0.9616], ["Sn", 0.5184, 0.7184, 0.7787], ["Sn", 0.5238, 0.8401, 0.9428], ["O", 0.3098, 0.1387, 0.6546], ["O", 0.3217, 0.1537, 0.959], ["O", 0.3249, 0.6366, 0.6574], ["O", 0.6732, 0.4809, 0.9087], ["O", 0.0458, 0.2146, 0.9111], ["O", 0.8699, 0.0933, 0.7387], ["O", 0.9015, 0.6341, 0.7612], ["O", 0.2092, 0.3264, 0.6534], ["O", 0.1305, 0.4854, 0.911], ["O", 0.1666, 0.8476, 0.9578], ["Sn", 0.1745, 0.6457, 0.6832], ["O", 0.3587, 0.6741, 0.9587], ["O", 0.7912, 0.148, 0.6578], ["Sn", 0.3416, 0.4823, 0.6812], ["O", 0.3371, 0.6628, 0.8048], ["O", 0.5, 0.51, 0.6525], ["O", 0.1662, 0.9956, 0.9126], ["O", 0.3152, 0.304, 0.9067], ["O", 0.7257, 0.0624, 0.8463], ["O", 0.1572, 0.9808, 0.7001], ["Sn", 0.9896, 0.3205, 0.9404], ["Sn", 0.1581, 0.1474, 0.678], ["O", 0.2744, 0.3947, 0.8442], ["O", 0.6885, 0.8472, 0.6585], ["O", 0.6612, 0.0299, 0.7047], ["O", 0.0073, 0.9904, 0.9586], ["O", 0.6276, 0.8972, 0.8003], ["O", 0.0036, 0.1734, 0.6913], ["O", 0.9786, 0.6409, 0.9171], ["O", 0.379, 0.194, 0.759], ["O", 0.1711, 0.9307, 0.8307], ["O", 0.1838, 0.4867, 0.704], ["Hf", 0.468, 0.7991, 0.8729], ["O", 0.4293, 0.9054, 0.8415], ["Sn", 0.4797, 0.5426, 0.8458], ["Sn", 0.5031, 0.3237, 0.8944], ["Sn", 0.077, 0.206, 0.8239], ["O", 0.5227, 0.7917, 0.7397], ["O", 0.3252, 0.831, 0.9089], ["O", 0.4699, 0.1514, 0.81], ["O", 0.2555, 0.6545, 0.8616], ["Hf", 0.1464, 0.664, 0.8969], ["O", 0.0654, 0.6019, 0.8027], ["Hf", 0.2229, 0.76, 0.827], ["O", 0.4158, 0.5842, 0.8855], ["O", 0.1587, 0.3154, 0.9613], ["O", 0.1628, 0.3246, 0.7525]]}, "definitions": "The barrier for holes is the channel's valence edge less the insulator's, and that for electrons is the insulator's conduction edge less the channel's. By our own rule, the glass's valence edge passes over one filled level for every 20 anions, which in oxides usually puts it 0.2 to 0.7 eV under the highest, and with nitrogen can put it further. Its conduction edge passes over up to as many empty levels that are spread over fewer than ten atoms.", "run_times": ["r²SCAN and HSE06 on the channel's crystal (4 atoms): 11 s on 16 vCPUs (Intel Xeon).", "melt, quench and vibrations of the glass with PET-MAD, 6 runs (108 atoms): 1,080 to 2,006 s each on 4 vCPUs (AMD EPYC, Intel Xeon).", "r²SCAN relaxation of the glass in the DFT code, 6 runs (108 atoms): 212 to 473 s each on 16 vCPUs (Intel Xeon).", "levels of the glass in the DFT code, once with HSE06 and twice with dielectric-dependent PBE0, 6 runs (108 atoms): 682 to 1,866 s each on 16 vCPUs (Intel Xeon).", "melt and quench of the insulator on the channel with PET-MAD, 10 runs (288 atoms): 807 to 1,310 s each on 16 vCPUs (AMD EPYC, Intel Xeon).", "r²SCAN relaxation of the stack in the DFT code, 10 runs (378 atoms): 413 to 1,434 s each on 16 vCPUs (Intel Xeon)."]}